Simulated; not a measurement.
{"formula": "TeS2", "space_group": "P-3m1", "property": "relaxed structure and formation energy", "method": {"name": "r²SCAN+rVV10", "program": "our DFT code", "known_error": "On layered crystals in our tests, it missed measured formation enthalpies by 0.08 eV per atom and volumes by 1.9% on average. Its competing phases and elements may have used any of our builds. Put on one zero, their energies agreed within 0.13 meV per atom in nine of ten, but about one magnetic run in fifty ended in another state."}, "notes": ["A learned potential took the relaxation's first steps, and DFT finished it. No distortion of lower symmetry was looked for, except any that an order of spins or orbitals brings, so the crystal may be unstable against one.", "The values with spin–orbit coupling rest on a further run, with no atom moved. All the others leave it out. In our tests on six compounds, our DFT code and VASP differed by 0.01 eV per atom on average in the coupling's effect on the formation energy.", "The hull is built from a list of measured and predicted phases of these elements, in the same method. Most of those were relaxed by a learned potential and then loosely by DFT, which in a few left the potential's cell as it was.", "The formation energy is relative to trigonal Te and orthorhombic S₈."], "caution": "Some of these results are doubtful; see the notes after them.", "values": {"formation_energy_eV_per_atom": 0.085, "energy_above_hull_meV_per_atom": 85, "cohesive_energy_eV_per_atom": 2.8, "band_gap_eV": 0.37, "gap_is_direct": false, "least_direct_gap_eV": 0.54, "density_g_per_cm3": 4.32, "volume_Å3_per_atom": 24.54, "magnetic_order": "none", "formation_energy_with_spin_orbit_eV_per_atom": 0.1, "band_gap_with_spin_orbit_eV": 0.28, "least_direct_gap_with_spin_orbit_eV": 0.45, "dimensions_of_bonding": 2, "is_polar": false, "nearest_neighbours_Å": {"Te–S": 2.68}, "neighbours": {"Te": "6 S at 2.68 Å [TeS₆ octahedron]", "S": "3 Te at 2.68 Å"}, "lowest_mixture_of_other_formulas": [{"formula": "S", "share_of_atoms": 0.667}, {"formula": "Te", "share_of_atoms": 0.333}], "energy_above_that_mixture_meV_per_atom": 85}, "structure": {"cell": {"a": 3.795, "c": 5.901}, "sites": [["Te", "1a", 0, 0, 0], ["S", "2d", "1/3", "2/3", 0.2624]], "relaxed_in": "r²SCAN+rVV10", "before_relaxation": {"source": "a calculated one from the Open Quantum Materials Database", "space_group": "P-3m1", "cell": {"a": 3.827, "c": 6.095}, "sites": [["Te", "1a", 0, 0, 0], ["S", "2d", "1/3", "2/3", 0.2537]]}}, "notes_on_the_results": {"notes": ["With a gap as narrow as this crystal's, r²SCAN+rVV10 can put the wrong valley lowest, as it does in Ge.", "Through its 6 S, Te shares edges with 6 Te.", "The strongest bonds, judged by their lengths, form layers, and the shortest contact between those is S–S at 3.56 Å.", "Another structure of this formula, one built by analogy with a form of TeSe₂, in space group C2, whose strongest bonds, judged by their lengths, form chains, lies 33 meV per atom below the crystal. That structure has a formation energy of 0.053 eV per atom and 26.9 Å³ per atom, and is listed with 3 atoms in its primitive cell. On its own mesh of k-points, that structure's gap is 1.4 eV in r²SCAN+rVV10.", "No moments survive from a start with parallel spins.", "The band gap is indirect, from H to A. The least direct gap lies at A.", "In r²SCAN+rVV10, a gap as narrow as this crystal's is often half the real one, or less."]}, "run_times": {"relaxation_and_ground_state": ["The learned potential PET-MAD, first guess at the structure, which DFT may not use (3 atoms): 12 s on 4 vCPUs (Intel Xeon).", "Our DFT code, r²SCAN+rVV10 single point, 4 runs (3 atoms): from 4 s (240 k-points) to 6 s (240 k-points, spin-polarised, light settings) on 4 vCPUs (AMD EPYC), summing to 21 s.", "Our DFT code, r²SCAN+rVV10 relaxation, 2 runs (3 atoms): 7 s (700 k-points, 2 steps) and 11 s (288 k-points, 7 steps) on 4 vCPUs (AMD EPYC).", "Our DFT code, r²SCAN+rVV10 single point with band energies, 2 runs (3 atoms, 384 k-points): 5 s (bands at 45 k-points) and 7 s (bands at 192 k-points) on 4 vCPUs (AMD EPYC).", "Our DFT code, r²SCAN+rVV10+SOC single point with band energies (3 atoms, 240 k-points, bands at 10 k-points): 6 s on 4 vCPUs (AMD EPYC).", "Together these used 4.6 vCPU-minutes."]}}